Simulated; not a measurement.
{"formula": "CsSnI3", "space_group": "Pnma", "property": "the gap in a hybrid made for molecules, with unscreened exchange at long range", "method": {"name": "a long-range corrected hybrid, starting from the crystal as relaxed in r²SCAN+rVV10", "program": "dft", "settings": {"hybrid": "LC-wPBE"}, "run_in": "LC-ωPBE", "as_run": ["The DFT code calculated the crystal as relaxed in r²SCAN+rVV10, with no atom moved, in LC-ωPBE, which has no exact exchange at short range and 100% at long range, on PBE."], "in_general": "CAM-B3LYP (Yanai et al., 2004) and LC-ωPBE (Vydrov and Scuseria, 2006) lack a crystal's screening. Spin–orbit coupling and zero-point motion are left out. Allowing for those, in our tests CAM-B3LYP's gaps were 1 to 3 eV too wide in semiconductors and main-group oxides, and LC-ωPBE's 4 to 5, reaching 5 and 7 with partly filled d shells. CAM-B3LYP was within about 1 eV in alkali halides and alkaline-earth fluorides. The DFT code gives the levels and the moments. Our own scripts find the band edges, taking levels between the k-mesh's points from a like hybrid of shorter range.", "caveats": ["Spin–orbit coupling, which is left out, may narrow this gap. In our tests on 207 iodides, pooled over methods from PBE and r²SCAN to hybrids and G₀W₀, it took 0.2 eV off the gap in the median, and up to 0.5.", "Two forms have this group. This is the yellow one, and the black perovskite is calculated apart."]}, "notes": ["The DFT code calculated the crystal as relaxed in r²SCAN+rVV10, with no atom moved, in LC-ωPBE, which has no exact exchange at short range and 100% at long range, on PBE."], "structure": {"cell": {"a": 10.393, "b": 4.711, "c": 17.707}, "sites": [["Cs", "4c", 0.0856, 0.25, 0.1694], ["Sn", "4c", 0.3442, 0.25, 0.9383], ["I", "4c", 0.204, 0.25, 0.791], ["I", "4c", 0.3349, 0.25, 0.4993], ["I", "4c", 0.4678, 0.25, 0.1183]], "relaxed_in": "r²SCAN+rVV10", "starting_structure": "a measured one from the Crystallography Open Database"}, "values": {"band_gap_by_LC-ωPBE_in_eV": 6.89}, "notes_on_the_results": {"notes": ["Band gap (LC-ωPBE): 6.89 eV, indirect, from a point near k = (0, 0.17, 0) to a point near k = (0.46, 0, 0). The least direct gap is 6.99 eV, at a point near k = (0.34, 0, 0). Spin–orbit coupling, which is left out, may narrow this gap. In our tests on 207 iodides, pooled over methods from PBE and r²SCAN to hybrids and G₀W₀, it took 0.2 eV off the gap in the median, and up to 0.5. r²SCAN+rVV10's own gap is 2.30 eV, and its least direct gap is 2.37 eV. Here k is in the reciprocal axes of the conventional cell."]}, "run_times": {"this_calculation": ["LC-ωPBE single point (20 atoms, 10 k-points): 2.2 min on 32 vCPUs (AMD EPYC).", "The DFT code, double-range-separated hybrid single point with band energies (20 atoms, 10 k-points, bands at 10 k-points): 6.8 min on 32 vCPUs (AMD EPYC).", "Together these used 4.8 vCPU-hours."]}}